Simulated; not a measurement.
{"formula": "Ba2CuMgMn2F14", "space_group": "P-1", "property": "magnetic ground state among collinear orders", "method": {"name": "r²SCAN+U (U = 1.7 eV on Mn)", "program": "dft", "known_error": "On oxides and halides with a U in our tests, it told rightly whether a magnet has a net moment or is an antiferromagnet in 158 of 184, missed measured ordered moments by 0.3 μB on average, and gave an order to 10 of 11 that really have none. Its competing phases and elements may have used any of our builds. Put on one zero, their energies agreed within 0.13 meV per atom in nine of ten, but about one magnetic run in fifty ended in another state."}, "notes": ["The moments are spins alone, and a site's is that within a sphere whose radius is about 0.4 of its atom's shortest bond.", "A label such as Cu1 counts that element's sites, in the structure's order."], "caution": "Some of these results are doubtful; see the notes after them.", "structure": {"cell": {"a": 5.259, "b": 7.296, "c": 14.598, "alpha": 86.81, "beta": 89.84, "gamma": 70.61}, "sites": [["Ba", "2i", 0.2419, 0.3715, 0.3734], ["Ba", "2i", 0.3777, 0.3629, 0.8773], ["Cu", "1a", 0, 0, 0], ["Cu", "1b", 0, 0, 0.5], ["Mg", "2i", 0.0328, 0.0304, 0.7503], ["Mn", "2i", 0.3689, 0.2403, 0.1278], ["Mn", "2i", 0.3936, 0.2321, 0.6244], ["F", "2i", 0.025, 0.0813, 0.374], ["F", "2i", 0.0924, 0.2729, 0.5443], ["F", "2i", 0.0966, 0.205, 0.2089], ["F", "2i", 0.0992, 0.3007, 0.729], ["F", "2i", 0.1131, 0.8875, 0.122], ["F", "2i", 0.1497, 0.4839, 0.0908], ["F", "2i", 0.2352, 0.1438, 0.012], ["F", "2i", 0.3423, 0.7784, 0.2865], ["F", "2i", 0.3428, 0.4909, 0.5986], ["F", "2i", 0.3666, 0.7134, 0.9529], ["F", "2i", 0.3708, 0.8367, 0.4909], ["F", "2i", 0.384, 0.995, 0.8341], ["F", "2i", 0.4065, 0.9844, 0.6586], ["F", "2i", 0.4785, 0.6377, 0.7725]], "relaxed_in": "r²SCAN+U (U = 1.7 eV on Mn)", "starting_structure": "a calculated one from the Materials Project"}, "values": {"magnetic_order": "ferrimagnetic", "kind_of_order_is_decided_in_this_method": false, "net_moment_μB_per_formula_unit": 7.0, "magnetisation_T": 0.31, "site_moments_μB": {"Cu1": -0.76, "Cu2": -0.77, "Mn1": 3.25, "Mn2": 3.25, "F14": 0.06, "F4": 0.05, "F5": -0.05, "F1": -0.05}, "list_of_orders": [{"order": "the ground state's order (spins opposed in all of the Cu1–Mn1 pairs at 3.59 Å, all of the Cu2–Mn2 pairs at 3.61 Å, none of the Mn1–Mn2 pairs at 4.72 Å and all of the Cu1–Mn1 pairs at 5.46 Å)", "energy_meV_per_magnetic_atom": -14.4}, {"order": "spins opposed in all of the Cu1–Mn1 pairs at 3.59 Å, all of the Cu2–Mn2 pairs at 3.61 Å, none of the Mn1–Mn2 pairs at 4.72 Å and none of the Cu1–Mn1 pairs at 5.46 Å", "energy_meV_per_magnetic_atom": -14.3}, {"order": "spins opposed in all of the Cu1–Mn1 pairs at 3.59 Å, all of the Cu2–Mn2 pairs at 3.61 Å, all of the Mn1–Mn2 pairs at 4.72 Å and all of the Cu1–Mn1 pairs at 5.46 Å", "energy_meV_per_magnetic_atom": -14.3}, {"order": "parallel spins", "energy_meV_per_magnetic_atom": 0}]}, "ground_state": {"method": "r²SCAN+U", "program": "dft", "energy_above_hull_meV_per_atom": 26}, "notes_on_the_results": {"notes": ["By their coarse meshes of k-points, the list's energies can be several meV off.", "The crystal's relaxation began in space group P1 with 40 atoms in the primitive cell, and ended within 0.03 Å of the higher symmetry of space group P-1.", "The magnetic order is undecided, since the lowest states are too close to rank with confidence. One of them has opposed spins and no net moment, and the values are for another. Spins are opposed in all of the Cu1–Mn1 pairs at 3.60 Å and in all of the Cu2–Mn2 pairs at 3.62 Å.", "This is the lowest state found from 60 collinear starts. The list's distances and energies, per Cu or Mn atom, are from rougher runs with fewer k-points, on the structure relaxed from parallel spins. With the two compared states relaxed and with the full k-points, this state lies 15.3 meV per Cu or Mn atom below parallel spins. The list leaves out further states, from −14.2 up.", "The electrons with a U may settle in several states, and this is the lowest that a search found in this cell.", "The crystal has moments on Cu, which has no U, and in our tests on such compounds the gap in r²SCAN+U was typically a third of HSE06's."]}}